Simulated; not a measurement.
{"formula": "Y3MgIn", "space_group": "Cmcm", "property": "relaxed structure and formation energy", "method": {"name": "r²SCAN", "program": "dft", "known_error": "On alloys and other crystals with few anions or none in our tests, it missed measured formation enthalpies by 0.05 eV per atom and volumes by 1.5% on average. Its competing phases and elements may have used any of our builds. Put on one zero, their energies agreed within 0.13 meV per atom in nine of ten, but about one magnetic run in fifty ended in another state."}, "notes": ["A learned potential took the relaxation's first steps, and DFT finished it. No distortion of lower symmetry was looked for, except any that an order of spins or orbitals brings, so the crystal may be unstable against one.", "The hull is built from a list of measured and predicted phases of these elements, in the same method. Most of those were relaxed by a learned potential and then loosely by DFT, which in a few left the potential's cell as it was.", "In our tests the cohesive energies of 22 transition metals missed by 0.4 eV per atom on average, and a compound carries its elements' errors in proportion.", "The states at the Fermi level are averaged over about 0.1 eV.", "A label such as Y1 counts that element's sites, in the structure's order.", "The formation energy is relative to hcp Y (ferromagnetic in r²SCAN, unlike the real metal; the moments lower that metal by about 40 meV per Y atom), hcp Mg and tetragonal In.", "Our list of phases has no other structure of this formula, so none was compared.", "r²SCAN can give a metal moments that are too large, or that the real one lacks, and can choose the wrong order."], "caution": "Some of these results are doubtful; see the notes after them.", "values": {"formation_energy_eV_per_atom": -0.332, "energy_above_hull_meV_per_atom": 10, "cohesive_energy_eV_per_atom": 3.63, "band_gap_eV": 0.0, "states_at_fermi_level_per_eV_per_atom": 0.6, "unenhanced_sommerfeld_coefficient_mJ_per_K2_per_mol_of_atoms": 1.41, "density_g_per_cm3": 4.77, "volume_Å3_per_atom": 28.24, "magnetic_order": "ferromagnetic", "kind_of_order_is_decided_in_this_method": false, "net_moment_μB_per_formula_unit": 1.23, "dimensions_of_bonding": 3, "is_polar": false, "nearest_neighbours_Å": {"Y–In": 3.26, "Y–Mg": 3.26}, "neighbours": {"Y1": "2 Mg at 3.26 Å, 2 In at 3.28 Å and 9 Y (4 at 3.56, 4 at 3.75 and 1 at 3.84 Å)", "Y2": "4 In at 3.26 Å, 4 Mg (2 at 3.28 and 2 at 3.29 Å) and 6 Y (4 at 3.75, 1 at 3.83 and 1 at 3.84 Å)", "Y3": "2 Mg at 3.26 Å, 2 In at 3.28 Å and 9 Y (4 at 3.56, 4 at 3.75 and 1 at 3.83 Å)", "Mg": "8 Y (4 at 3.26, 2 at 3.28 and 2 at 3.29 Å)", "In": "8 Y (4 at 3.26 and 4 at 3.28 Å)"}, "shortest_distances_of_other_pairs_Å": {"Mg–In": 3.75}, "lowest_mixture_of_other_formulas": [{"formula": "Y2In", "space_group": "P6_3/mmc", "share_of_atoms": 0.6, "formation_energy_eV_per_atom": -0.495, "structure_is_from": "the Materials Project"}, {"formula": "YMg", "space_group": "Pm-3m", "share_of_atoms": 0.4, "formation_energy_eV_per_atom": -0.112, "structure_is_from": "the Materials Project"}], "energy_above_that_mixture_meV_per_atom": 10}, "structure": {"cell": {"a": 5.299, "b": 20.106, "c": 5.3}, "sites": [["Y", "4c", 0, 0.0592, 0.25], ["Y", "4c", 0, 0.2503, 0.25], ["Y", "4c", 0, 0.4409, 0.25], ["Mg", "4c", 0, 0.8463, 0.25], ["In", "4c", 0, 0.6556, 0.25]], "relaxed_in": "r²SCAN", "before_relaxation": {"source": "a calculated one from the Alexandria database", "space_group": "Cmcm", "cell": {"a": 5.188, "b": 20.994, "c": 5.184}, "sites": [["Y", "4c", 0, 0.0583, 0.25], ["Y", "4c", 0, 0.2496, 0.25], ["Y", "4c", 0, 0.4393, 0.25], ["Mg", "4c", 0, 0.8458, 0.25], ["In", "4c", 0, 0.6574, 0.25]]}}, "notes_on_the_results": {"notes": ["The magnetic order is undecided, since the lowest states are too close to rank with confidence."]}, "run_times": {"relaxation_and_ground_state": ["The learned potential PET-MAD, first guess at the structure, which DFT may not use (10 atoms): 14 s on 4 vCPUs (AMD EPYC).", "r²SCAN single point, 18 runs: from 7 s (10 atoms, 189 k-points, light settings) to 7.7 min (40 atoms, 84 k-points, spin-polarised) on 4 vCPUs, summing to 33 min.", "r²SCAN single point, 3 runs (spin-polarised, light settings): from 15 s (20 atoms, 80 k-points) to 42 s (40 atoms, 48 k-points) on 16 vCPUs (AMD EPYC), summing to 78 s.", "r²SCAN relaxation (10 atoms, 128 k-points, spin-polarised, 6 steps): 61 s on 4 vCPUs (Intel Xeon 6975P-C).", "r²SCAN relaxation, 2 runs (spin-polarised, 5 steps): 74 s (20 atoms, 72 k-points) and 91 s (40 atoms, 36 k-points) on 16 vCPUs (AMD EPYC).", "r²SCAN single point, 5 runs (spin-polarised, light settings): from 65 s (10 atoms, 189 k-points) to 12 min (20 atoms, 100 k-points) on 4 vCPUs, summing to 21 min.", "r²SCAN single point, 2 runs (20 atoms, spin-polarised, light settings): 64 s (80 k-points) and 2.5 min (100 k-points) on 16 vCPUs (AMD EPYC).", "r²SCAN single point with band energies (10 atoms, 336 k-points, bands at 152 k-points, spin-polarised): 22 s on 16 vCPUs (AMD EPYC).", "Together these used 5.8 vCPU-hours."]}}